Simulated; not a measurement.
{"property": "formation energy and charge levels of a defect in a 2D semiconductor or insulator", "host": "monolayer MoTe₂ (2H)", "formula": "MoTe2", "defect": "an adatom of Se", "symbol": "Se_ad", "series": ["Adatoms on monolayer MoTe₂, with what is put in changing", "Monolayers with Se as an adatom, with the host changing"], "method": "Plane-wave PAW DFT in our DFT code, on a free-standing monolayer that repeats only in its plane, with no symmetry and no vibrations. r²SCAN+rVV10 made 75 rough relaxations in a cell of 36 sites at one k-point, from different sites, remade bonds, random moves and net spins, and from the lowest neutral shapes among 120 relaxations in the learned potential PET-MAD and in another. r²SCAN+rVV10 relaxed the lowest few at each charge in the main cell of 108 sites at Γ, and HSE06, which has no dispersion here, relaxed the lowest few of those, and each charge's shape at the next. r²SCAN+rVV10 also tried HSE06's lowest. rev-vdW-DF2 relaxed only r²SCAN+rVV10's lowest, or failing that HSE06's. Each of these three functionals has its own lattice, which is held. Forces were brought under 0.025 eV/Å. The charges from −2 to +2 were tried. The screened hybrid is a single point on HSE06's structure. It is r²SCAN with a share of exact exchange that follows the sheet's calculated screening, from 5% at short range to 100% at long range. Spin–orbit coupling is only in the values that name it, which are single points with any moment along the normal. Each listed charge's lowest state in the main cell was tested by our DFT code's search for lower electronic states. A charged cell is corrected to a lone defect by our own form of the dielectric-slab correction (after Komsa and others, Phys. Rev. X 4, 031044), with r²SCAN+rVV10's static polarisabilities and the far atoms' potentials.", "lab_check_and_known_error": "This kind missed its lab check for levels, sites and ionisation energies, and passed it for the type of doping. The levels were measured by tunnelling in Mo and W dichalcogenides on substrates, while these sheets are free, and are themselves uncertain by 0.1 to 0.35 eV. With spin–orbit shifts added, HSE06's one-electron levels missed 21 measured depths by 0.30 eV on average (14% of the gap, against a mark of 10%), mostly by being shallower, and ordered 87% of clearly different pairs rightly. Its charge transition levels missed 12 by 0.29 eV (15%), the screened hybrid's by 0.27 (14%), and both ordered only 55% rightly. HSE06 had the measured type of doping in 24 of 26 cases, and the site, shape or spin in 10 of 14, some of them measured on thicker crystals, and two hosts' ionisation energies missed by 3% on average. Before doubtful measurements were set aside those were 25 of 29, 10 of 15 and, for three hosts, 6%. No formation energy was checked against a measurement. In r²SCAN+rVV10, and mostly in Mo and W dichalcogenides, a cell about twice as large moved formation energies and levels by 0.02 eV on average (under 1% of the mean energy or gap), though a shallow carrier's can move by 0.2. In that functional VASP repeated 49 formation energies to 0.02 eV on average (0.7% of their mean size), and 99 levels to under 0.01 eV (0.3% of the gap). In 59 cases from across this kind, a search with three times the starts found an HSE06 state that was over 0.1 eV lower (4% of a typical gap) at 10 of 195 charges, by up to 0.85 eV, though at none in a Mo or W dichalcogenide.", "definitions": "A defect counts as named while its guests stay near their sites and no other atom leaves its own by most of a bond. Other defects of the same atoms, such as swaps, weren't searched in full. Charge transition levels are thermodynamic, between the lowest shapes and spins found at each charge, and include the weakly screened energy of charging a sheet in vacuum. Of the band gaps, only the screened hybrid's and G₀W₀'s have that energy too, so a level just beyond another method's edge (a negative depth) can be inside a free sheet's gap. The screened hybrid's depths can be a few tenths of an eV too large, as its gap is mostly wider than G₀W₀'s and lacks spin–orbit coupling. A substrate or a dielectric would narrow the gap, and make donors and acceptors shallower. A carrier spreads over the cell if its mean weight on the outer half of the atoms is over 60% of that on all. A charge that is only such a carrier isn't counted, and a method that doesn't hold a charge has no value for its levels. A defect that is positive at mid-gap acts as a donor, and one that is negative as an acceptor, while a neutral one may still be a deep trap. There two charges are given where a level lies within 0.1 eV, and a neutral defect's spread carrier counts as given up. The screening length is 2π times the in-plane polarisability. One-electron levels are Kohn–Sham eigenvalues above that method's valence band, aligned by the far atoms with no charge correction. They're among the ten bands on either side of the last filled one, less those that spread over the cell. Without spin or spin–orbit coupling each holds two electrons. HSE06's solid reservoirs have r²SCAN+rVV10's cells, which are scaled to its own minimum unless they hold layers, chains or molecules. In a limit that is rich in one of the host's elements, the monolayer sets the other's, and no further compound is considered. A method in which the monolayer is unstable against its elements has no such limits. Heights count from the bent sheet, and nearest atoms are in Å from the defect's middle, with z along the normal. Moments are Hirshfeld's. A small v is a vacancy.", "notes": ["Se_ad(-1) has opposed moments in HSE06, which favours them, so it may be a broken-symmetry stand-in for the true spin state. Its largest moment is 0.7 μB there, and 0.6 in r²SCAN+rVV10.", "At the charge +2, r²SCAN+rVV10 didn't hold a further hole at the defect.", "At the charge +1, r²SCAN+rVV10 didn't hold a further hole at the defect.", "In HSE06 the level to the charge -2 lies well inside the conduction band, and isn't listed.", "In HSE06 and the screened hybrid the charge -1 is stable over less than 0.15 eV, which is within the method's error."], "host_values": {"lattice_constants_Å": {"HSE06": [3.512], "r²SCAN+rVV10": [3.54], "rev-vdW-DF2": [3.538]}, "bonds_in_HSE06_Å": {"Mo–Te": [2.7]}, "band_gap_eV": {"HSE06": 1.57, "screened hybrid": 1.9, "r²SCAN+rVV10": 1.17, "rev-vdW-DF2": 1.11, "r²SCAN+rVV10 with spin–orbit coupling": 1.04, "G₀W₀ from r²SCAN, on HSE06's structure": 1.67}, "valence_band_from_the_vacuum_eV": {"HSE06": -5.22, "screened hybrid": -5.4, "r²SCAN+rVV10": -5.08, "rev-vdW-DF2": -5.08, "r²SCAN+rVV10 with spin–orbit coupling": -4.95}, "static_screening_length_in_r²SCAN+rVV10_Å": 67.6, "carriers_trapped_by_the_perfect_sheet": {"about": "In the same cells and methods, the sheet with no defect was searched for a pair of holes or of electrons that traps itself, from joined atoms and broken bonds, and in HSE06 for a single carrier, from a few distortions. A positive depth means that they are lower trapped than in the band, and a negative one that the state is metastable. No barrier to trapping was calculated, and none of this was checked against a measurement.", "states": [{"carriers": "an electron", "structure_in_HSE06": "No bond is made or broken. The largest moment is 0.78 μB, on Mo.", "transition": "(0/-1)", "below_the_conduction_band_eV": {"HSE06": -0.06, "screened hybrid": 0.02}}, {"carriers": "two electrons", "structure_in_HSE06": "No bond is made or broken. The largest moment is 0.80 μB, on Mo.", "transition": "(0/-2)", "below_the_conduction_band_eV": {"HSE06": -0.33, "screened hybrid": -0.24}}]}, "formation_energy_eV_per_formula_unit": {"HSE06": -1.0, "r²SCAN+rVV10": -0.66, "rev-vdW-DF2": -0.53}}, "formation_energy_when_neutral_eV": {"from solid Se (P3_121)": {"HSE06": 0.92, "r²SCAN+rVV10": 0.93, "rev-vdW-DF2": 0.97}}, "energy_released_as_the_free_neutral_atom_joins_the_sheet_eV": {"HSE06": 1.45, "r²SCAN+rVV10": 1.77, "rev-vdW-DF2": 1.85}, "charge_with_the_Fermi_level_at_mid_gap": {"HSE06": "0", "screened hybrid": "0", "r²SCAN+rVV10": "0", "rev-vdW-DF2": "0"}, "charges_stable_within_the_gap": {"HSE06": [0, -1], "screened hybrid": [0, -1]}, "charge_transition_levels": [{"transition": "(0/-1)", "from_the_vacuum_eV": {"HSE06": -3.71, "screened hybrid": -3.64, "r²SCAN+rVV10": -3.71, "r²SCAN+rVV10 with spin–orbit coupling": -3.69}, "above_the_valence_band_eV": {"HSE06": 1.5, "screened hybrid": 1.76, "r²SCAN+rVV10": 1.37, "r²SCAN+rVV10 with spin–orbit coupling": 1.25}, "below_the_conduction_band_eV": {"HSE06": 0.06, "screened hybrid": 0.15, "r²SCAN+rVV10": -0.2, "r²SCAN+rVV10 with spin–orbit coupling": -0.21}, "notes_on_the_results": {"caution": ["In HSE06 and the screened hybrid the perfect sheet's own level for trapped electrons is deeper than this one or within 0.2 eV of it, so in this step the defect holds them little better, if at all."]}}], "agreement_of_the_methods": "HSE06, r²SCAN+rVV10 and rev-vdW-DF2 agree on the sign of the formation energy from the elements, and span 0.05 eV, or 5% of the largest. HSE06, screened hybrid, r²SCAN+rVV10 and rev-vdW-DF2 agree on its charge at mid-gap. From the vacuum, the 3 functionals' (0/-1) levels span 0.07 eV, or 4% of HSE06's gap.", "states": [{"charge": 0, "method": "HSE06", "net_spin_μB": 0, "structure": "One Se lies 2.24 Å beyond the sheet's outer plane of atoms, in line with a site of Te along the normal, with 1 Te at 2.40 Å.", "Bader_charges_e": ["Se -0.49"], "one_electron_levels_in_the_gap_eV": {"HSE06": [], "r²SCAN+rVV10 with spin–orbit coupling": []}, "nearest_atoms": ["Se 0.00 0.00 4.01", "Te 0.00 0.00 1.61", "Te 1.76 -3.05 1.81", "Te -1.76 -3.05 1.81", "Te 3.52 0.01 1.81", "Te -1.77 3.05 1.81", "Te 1.77 3.05 1.81", "Te -3.53 0.01 1.81"]}, {"charge": -1, "method": "HSE06", "net_spin_μB": 1, "structure": "One Se lies 2.19 Å beyond the sheet's outer plane of atoms, in line with a site of Te along the normal, with 1 Te at 2.42 Å.", "largest_moments_μB": ["Mo 0.74", "Mo 0.74", "Mo -0.43", "Mo -0.08", "Mo -0.08", "Mo -0.06", "Mo -0.06"], "Bader_charges_e": ["Se -0.56"], "one_electron_levels_in_the_gap_eV": {"HSE06": ["0.67: up, filled, 69% on Mo, 28% on Te", "0.22: down, filled, 68% on Mo, 29% on Te"], "r²SCAN+rVV10 with spin–orbit coupling": ["0.12: filled", "0.74: filled"]}, "charge_correction_eV": 0.73, "nearest_atoms": ["Se 0.00 0.00 3.97", "Te 0.00 0.10 1.55", "Te 1.76 -2.99 1.81", "Te -1.76 -2.99 1.80", "Te 3.58 0.03 1.85", "Te -3.59 0.03 1.86", "Te 1.76 3.11 1.79", "Te -1.76 3.11 1.79"]}], "lowest_neutral_shapes_of_the_search": [{"method": "r²SCAN+rVV10, roughly, in the small cell", "above_the_lowest_eV": 0.0, "net_spin_μB": 0, "structure": "One Se lies 2.24 Å beyond the sheet's outer plane of atoms, in line with a site of Te along the normal, with 1 Te at 2.41 Å."}, {"method": "r²SCAN+rVV10, roughly, in the small cell", "above_the_lowest_eV": 2.06, "net_spin_μB": 0, "structure": "One Se lies 1.09 Å beyond the sheet's outer plane of atoms, with 3 Te at 2.45 and 2.94 (×2) Å and 1 Mo at 2.82 Å. Of the host's atoms, these have drawn together: Te–Te from 3.54 to 3.04 Å (×2). Of the host's atoms, these have drawn apart: Mo–Te from 2.72 to 3.70 Å."}], "run_times": ["r²SCAN+rVV10 single point in our DFT code (36 atoms): 14 s on 4 vCPUs (AMD EPYC).", "r²SCAN+rVV10 rough relaxations of the search, up to eight in turn, in our DFT code, 15 runs (37 atoms): 72 to 5,313 s each on 4 vCPUs (AMD EPYC, Intel Xeon).", "relaxations with a learned potential, and not DFT (37 atoms): 9 s on one shared H100.", "relaxations with the learned potential PET-MAD, and not DFT (37 atoms): 68 s on 16 vCPUs (Intel Xeon).", "r²SCAN+rVV10 single point in our DFT code, 5 runs (108 to 109 atoms): 43 to 300 s each on 16 vCPUs (AMD EPYC, Intel Xeon).", "r²SCAN+rVV10 relaxation in our DFT code, 9 runs (109 atoms): 97 to 1,245 s each on 16 vCPUs (AMD EPYC, Intel Xeon).", "HSE06 single point in our DFT code (108 atoms): 14 s on one H100.", "HSE06 relaxation in our DFT code, 4 runs (109 atoms): 347 to 2,027 s each on 16 vCPUs (AMD EPYC 9755, Intel Xeon).", "HSE06 relaxation in our DFT code, 3 runs (109 atoms): 16 to 45 s each on one H100.", "HSE06 search for a lower electronic state in our DFT code, 3 runs (109 atoms): 61 to 237 s each on one H100.", "r²SCAN+rVV10 search for a lower electronic state in our DFT code, 4 runs (109 atoms): 576 to 1,839 s each on 16 vCPUs (AMD EPYC, AMD EPYC 9755, Intel Xeon).", "screened hybrid single point in our DFT code (108 atoms): 31 s on one H200.", "screened hybrid single point with a search for a lower electronic state in our DFT code, 3 runs (109 atoms): 62 to 164 s each on one H100.", "rev-vdW-DF2 single point in our DFT code (108 atoms): 26 s on 16 vCPUs (AMD EPYC).", "rev-vdW-DF2 relaxation with a search for a lower electronic state in our DFT code, 3 runs (109 atoms): 170 to 528 s each on 16 vCPUs (AMD EPYC, Intel Xeon).", "r²SCAN+rVV10 spin–orbit single point in our DFT code (108 atoms): 15 s on one H200.", "r²SCAN+rVV10 spin–orbit single point with a search for a lower electronic state in our DFT code, 3 runs (109 atoms): 28 to 65 s each on one H100."]}